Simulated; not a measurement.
{"formula": "MgZn3F8", "space_group": "Cm", "property": "elastic stiffness", "method": {"name": "r²SCAN, from the stresses under strains of about 1% with the atoms relaxed, at 0 K", "program": "dft", "known_error": "In our tests of r²SCAN on semiconductors and insulators without moments, the bulk modulus was typically 6% from the measured one (167 crystals), and the shear modulus 4%, mostly too high (57)."}, "notes": ["The constants are the independent ones, in Voigt's notation, with x along a and y in the plane of a and b.", "The first three moduli are a polycrystal's, as Hill's means of Reuss's and Voigt's bounds, and they give the sound speeds and the Debye temperature. The hydrostatic bulk modulus is a single crystal's, in the limit of zero pressure. The minimum conductivity is Cahill's estimate of what vibrations alone would carry in the same solid fully disordered, at high temperature, and isn't the crystal's.", "An elastically stable crystal can still have unstable vibrations.", "The remaining notes are on the crystal's structure and ground state.", "The gap of a halide in r²SCAN is typically 25 to 35% too narrow, by our tests."], "values": {"bulk_modulus_GPa": 89.6, "shear_modulus_GPa": 19.7, "young_modulus_GPa": 55.0, "poisson_ratio": 0.4, "elastically_stable": true, "elastic_constants_GPa": {"C11": 119, "C12": 65.8, "C13": 67.8, "C22": 133, "C23": 65.7, "C33": 163, "C44": 15.4, "C55": 12.4, "C66": 12.9, "C15": 4.5, "C25": -3.5, "C35": 1.4, "C46": -3.8}, "density_g_per_cm3": 3.89, "hydrostatic_bulk_modulus_GPa": 88.8, "bulk_modulus_bounds_GPa": [88.8, 90.4], "shear_modulus_bounds_GPa": [16.8, 22.5], "universal_anisotropy_index": 1.7, "bulk_over_shear_modulus": 4.56, "young_moduli_along_x_y_z_GPa": [74.2, 87.7, 116], "linear_compressibilities_along_x_y_z_per_TPa": [4.89, 3.8, 2.57], "longitudinal_sound_speed_km_per_s": 5.45, "transverse_sound_speed_km_per_s": 2.25, "mean_sound_speed_km_per_s": 2.54, "debye_temperature_K": 320, "minimum_lattice_thermal_conductivity_W_per_m_K": 0.99}, "structure": {"cell": {"a": 12.755, "b": 3.901, "c": 6.671, "beta": 106.92}, "sites": [["Mg", "2a", 0, 0, 0], ["Zn", "2a", 0.1008, 0, 0.5893], ["Zn", "2a", 0.2994, 0, 0.0063], ["Zn", "2a", 0.3992, 0, 0.5939], ["F", "2a", 0.0616, 0, 0.2927], ["F", "2a", 0.1359, 0, 0.9172], ["F", "2a", 0.2637, 0, 0.6822], ["F", "2a", 0.3294, 0, 0.3028], ["F", "2a", 0.468, 0, 0.9502], ["F", "2a", 0.5605, 0, 0.5982], ["F", "2a", 0.8415, 0, 0.0003], ["F", "2a", 0.9359, 0, 0.6655]], "relaxed_in": "r²SCAN", "starting_structure": "a calculated one from the Alexandria database"}, "ground_state": {"method": "r²SCAN", "program": "dft", "energy_above_hull_meV_per_atom": 68, "magnetic_order": "none"}, "run_times": {"this_property": ["r²SCAN relaxation in a fixed cell for the elastic constants, 9 runs (12 atoms, 135 k-points): from 10 s (2 steps) to 33 s (4 steps) on 16 vCPUs (Intel Xeon), summing to 2.9 min."]}}